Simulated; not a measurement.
{"formula": "C3H9F6N3O2V2", "space_group": "P222_1", "property": "refractive index and optical absorption", "method": {"name": "r²SCAN+U+rVV10 by independent particles, moved to HSE06's gap, without excitons, local fields, phonons or spin–orbit coupling", "program": "dft", "known_error": "We have no test on magnets, and in our tests on 54 other crystals with direct gaps over 1.2 eV, it missed the refractive index measured below the gap by 3% on average."}, "notes": ["In a magnet one shift for all transitions is crude, and those within an ion's own shell, which colour many such crystals, are missing. Local fields would lower the index and the absorption most for light polarised perpendicular to its chains.", "The onsets share the error of HSE06's gap. In our tests on seven magnetic oxides of Ti or V, HSE06's gap was 0.9 to 2.2 eV wider than the measured one.", "The remaining notes are on the crystal's structure and ground state.", "r²SCAN+U+rVV10 can choose the wrong magnetic order, or give one to a crystal that really has none.", "A U can give moments to a compound with one d electron that really has none, as it does the metal SrVO₃, and VO₂, whose ions really pair."], "caution": "Some of these results are doubtful; see the notes after them.", "values": {"refractive_index_at_long_wavelengths": 1.6, "electronic_permittivity": 2.56, "refractive_index_at_589_nm": 1.62, "refractive_index_at_589_nm_by_polarisation": {"along a": 1.52, "along b": 1.61, "along c": 1.72}, "birefringence_at_long_wavelengths": 0.192, "birefringence_at_589_nm": 0.204, "abbe_number": 47, "onset_of_direct_absorption_at_1_per_μm_eV": 4.49, "onset_above_band_gap_eV": 0.1, "onset_of_direct_absorption_at_10_per_μm_eV": 5.77, "direct_absorption_at_589_nm_per_μm": 0, "efficiency_of_an_ideal_solar_cell_0.5_μm_thick_by_direct_absorption_percent": 0.0}, "structure": {"cell": {"a": 3.84, "b": 6.513, "c": 19.643}, "sites": [["V", "4e", 0.4289, 0.4347, 0.0821], ["C", "2c", 0, 0.1993, 0.25], ["C", "4e", 0.1011, 0.1239, 0.7216], ["O", "4e", 0.4337, 0.4825, 0.8417], ["N", "2a", 0.939, 0, 0], ["N", "4e", 0.1598, 0.0782, 0.2948], ["H", "2c", 0, 0.3645, 0.25], ["H", "4e", 0.096, 0.0424, 0.04], ["H", "4e", 0.2133, 0.2481, 0.6927], ["H", "4e", 0.2162, 0.1218, 0.5132], ["H", "4e", 0.3097, 0.1242, 0.3353], ["F", "4e", 0.0701, 0.4121, 0.4331], ["F", "4e", 0.4286, 0.144, 0.096], ["F", "4e", 0.435, 0.3219, 0.9744]], "relaxed_in": "r²SCAN+U+rVV10 (U = 1 eV on V)", "starting_structure": "a measured one from the Crystallography Open Database"}, "ground_state": {"method": "r²SCAN+U+rVV10", "program": "dft", "energy_above_hull_meV_per_atom": 105, "magnetic_order": "antiferromagnetic"}, "notes_on_the_results": {"notes": ["Every transition is moved up by 1.82 eV, which makes the least direct gap 4.47 eV, as in HSE06. The band gap in HSE06 is 4.40 eV, and without phonons nothing is absorbed between the two.", "The transition across r²SCAN+U+rVV10's least direct gap is forbidden or nearly so: its Kane energy 2|p|²/m is under 0.01 eV. The first transition at that point whose mean Kane energy is 1 eV or more lies 2.72 eV higher.", "Some polarisation reaches 1 per μm at 4.47 eV, but from 4.67 to 5.27 eV none does, and only at 5.48 eV do they all. By axis, it is first reached at 5.48 eV along a, 5.28 eV along b and 4.47 eV along c. In between, the strongest absorption falls back to 0.00 per μm, at 5.00 eV.", "Up to 11 eV, the mean ε₂, smoothed by 0.1 eV, has 5 peaks, of which the lowest in energy and the most prominent are 0.34 at 5.8 eV, 3.2 at 7.4 eV, 2.4 at 8.2 eV and 3.6 at 9.4 eV.", "A weaker band lies below the main absorption, and the onset at 1 per μm may be either's."]}, "run_times": {"this_property": ["HSE06 single point with band energies (100 atoms, 9 k-points, bands at 1 k-point, spin-polarised): 2.6 min on 32 vCPUs (AMD EPYC).", "r²SCAN+U+rVV10 single point with independent-particle optics (100 atoms, 42 k-points, 279 empty bands, k·p interpolation between the k-points, spin-polarised): 99 min on 32 vCPUs (AMD EPYC).", "r²SCAN+U+rVV10 single point with independent-particle optics (100 atoms, 42 k-points, 1 k-point for the optics, 179 empty bands, spin-polarised): 6.5 min on 16 vCPUs (AMD EPYC).", "Together these used 56 vCPU-hours."]}}